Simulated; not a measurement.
{"material": "amorphous Nb₅₀Zr₅₀ oxide", "family": "optical oxide films and glasses", "design": {"base": "Zr", "second": "Nb", "second_percent": 50, "third": null, "third_percent": 0, "fourth": null, "fourth_percent": 0}, "nominal_atomic_percent": {"Nb": 15.38, "O": 69.23, "Zr": 15.38}, "method": "One cell of this glass, which learned potentials quenched from the melt and DFT then relaxed. One cell's values scatter about the glass's. Springs kept the hot anions from pairing. So fast a quench leaves more disorder than a real glass has, and the composition may really crystallise or unmix. VASP then calculated the cells in r²SCAN+rVV10 at one k-point, without spin. A cell counts as relaxed if no force is over 0.15 eV/Å. A learned potential proposes how the ions follow a strain or a field, and directions in which it slides are pinned. That can leave one cell's modulus a fifth too high. The moduli are Voigt's averages, an upper bound. Neighbours are counted within 1.32 times the cation's usual distance to its three nearest anions, and their means are over the cations. The mean bond length averages each kind of bond's median. The formation energy is from the elements' crystals and molecules, whose runs had their own cutoff and k-meshes, with no correction. The electrons' responses are plain r²SCAN's. The spectrum is of independent electrons on a finer mesh, with the empty bands raised by HSE06's shift. Tauc's line is fitted where α is 30,000 to 200,000 per cm, and no gap is given where it ends well below the cells' lowest transitions. The index is at 633 nm, from ε∞ in a finite field, with that spectrum's dispersion.", "check_against_measurements": {"summary": "Against measurements on dense films and bulk glasses of oxides and oxynitrides, this method's mean error, and its root-mean-square error in a change, were: density 1% low and 5% (45 cases); Young's modulus 18% low and 21% (29 cases); index 1% high and 3% (34 cases); dielectric constant κ 3% low and 37% (76 cases); Tauc gap 13% low and 23% (31 cases, and 1 with no value). Over amorphous materials of all sorts, they were 1% high and 2% for 50 bond lengths, and 1% high and 13% for 53 coordination numbers. No formation energy or thermal conductivity was compared.", "properties": {"density": {"bar": "met", "least_change_taken_as_resolved": "12%"}, "Young's modulus": {"bar": "missed, with an error in a change of 21% (23% among films), against a bar of 11% and 64% for predicting no change", "least_change_taken_as_resolved": "26%"}, "refractive index": {"bar": "missed, with an error in a change of 4.1% among films, against a bar of 3.5% and 19% for predicting no change", "least_change_taken_as_resolved": "7%"}, "dielectric constant κ": {"bar": "missed, with an error in a change of 37% (45% among films), against a bar of 15% and 90% for predicting no change", "least_change_taken_as_resolved": "57%"}, "Tauc gap": {"bar": "missed, with an error in a change of 23%, against a bar of 9% and 39% for predicting no change", "least_change_taken_as_resolved": "26%"}, "mean bond length": {"bar": "missed, with an error in a change of 2.7% among films, against a bar of 2% and 22% for predicting no change", "least_change_taken_as_resolved": "4%"}, "mean coordination number": {"bar": "missed, with an error in a change of 13% (15% among films), against a bar of 10% and 69% for predicting no change", "least_change_taken_as_resolved": "17%"}}}, "known_limit": "In the comparison with measurements, five of nine films with much La or Zr had a calculated κ of 1.6 to 1.8 times the measured one, though two of LaLuO₃ had a third too little. So a rise in κ that comes from adding either may not be real.", "atoms_in_the_cell": {"Nb": 16, "O": 72, "Zr": 16}, "density_g_per_cm3": 5.139, "youngs_modulus_gpa": 112.469, "mean_coordination": 6.281, "mean_bond_length_angstrom": 2.065, "formation_energy_ev_per_atom": -3.221, "static_dielectric_constant": 22.365, "refractive_index": 2.237, "tauc_gap_ev": 4.41, "bulk_modulus_gpa": 102.857, "shear_modulus_gpa": 42.675, "electronic_dielectric_constant": 4.781, "hse06_gap_between_levels_at_gamma_ev": 4.45, "failures": [], "structure_from_the_learned_potential": {"cubic_cell_side_angstrom": 11.006, "positions_angstrom": {"Nb": [[9.201, 1.951, 7.457], [0.239, 1.628, 1.625], [3.018, 7.825, 7.948], [0.875, 8.838, 10.572], [8.456, 8.393, 7.027], [1.568, 7.193, 2.867], [2.521, 2.024, 6.653], [6.57, 8.835, 2.168], [6.417, 1.515, 9.72], [7.044, 6.399, 10.798], [1.725, 4.925, 0.323], [9.415, 4.969, 9.358], [8.731, 5.307, 5.776], [4.976, 3.251, 1.05], [9.813, 10.029, 3.83], [0.329, 10.627, 7.224]], "O": [[0.47, 5.046, 9.756], [7.663, 5.694, 9.081], [7.069, 4.945, 4.836], [6.7, 9.485, 7.103], [10.062, 9.104, 0.245], [9.873, 4.28, 4.826], [5.306, 0.267, 8.927], [8.748, 3.678, 10.522], [4.719, 2.576, 10.199], [1.451, 3.482, 6.071], [10.801, 11.0, 2.64], [10.03, 0.972, 0.256], [8.234, 8.711, 8.903], [8.565, 8.959, 2.737], [1.814, 1.013, 0.945], [10.38, 8.591, 7.284], [0.672, 7.275, 0.957], [9.271, 6.243, 10.846], [5.028, 9.582, 0.974], [2.285, 0.667, 5.448], [5.372, 4.639, 6.924], [9.532, 7.019, 5.424], [2.755, 3.812, 8.342], [4.59, 5.921, 4.529], [4.388, 4.654, 2.121], [1.606, 6.488, 7.031], [6.484, 10.597, 2.906], [8.549, 0.434, 3.968], [6.306, 7.772, 3.634], [7.34, 6.856, 6.687], [2.845, 3.559, 0.38], [1.877, 9.263, 6.935], [9.071, 2.449, 2.434], [6.643, 1.857, 0.614], [10.574, 1.271, 6.351], [0.853, 2.377, 3.309], [4.165, 6.322, 8.121], [8.245, 3.604, 6.794], [6.373, 1.902, 4.442], [5.545, 7.015, 1.349], [0.965, 6.023, 4.425], [0.364, 10.159, 9.304], [10.865, 8.221, 3.184], [9.53, 10.92, 7.942], [10.002, 5.565, 2.476], [8.469, 9.467, 5.431], [1.639, 0.908, 7.94], [7.675, 8.141, 0.672], [3.153, 7.654, 2.104], [3.02, 6.135, 10.723], [9.92, 5.545, 7.518], [6.245, 2.92, 8.377], [3.962, 8.859, 9.192], [0.081, 9.866, 5.295], [1.797, 5.304, 2.239], [1.475, 7.724, 9.265], [2.459, 9.449, 0.335], [5.739, 4.875, 10.678], [4.347, 2.235, 6.544], [3.023, 10.319, 3.193], [0.063, 3.632, 1.197], [8.332, 1.554, 9.165], [5.832, 7.584, 9.94], [7.654, 5.85, 1.683], [4.083, 8.174, 6.365], [4.976, 10.459, 5.261], [10.35, 3.236, 8.3], [7.259, 10.636, 10.345], [6.675, 3.65, 2.252], [7.442, 1.225, 6.651], [2.113, 8.179, 4.475], [4.46, 1.717, 1.979]], "Zr": [[3.496, 10.974, 1.533], [6.872, 10.827, 5.301], [5.33, 6.501, 6.186], [8.866, 4.16, 1.457], [6.2, 9.443, 9.06], [4.042, 7.848, 0.238], [5.869, 5.636, 3.008], [4.704, 4.258, 8.851], [3.156, 9.852, 5.14], [0.506, 7.681, 5.716], [9.566, 7.469, 1.591], [6.308, 2.975, 6.181], [7.243, 1.592, 2.667], [0.385, 4.281, 3.439], [1.022, 4.65, 7.693], [9.28, 10.652, 10.012]]}}, "structure_relaxed_by_dft": {"cubic_cell_side_angstrom": 10.981, "positions_angstrom": {"Nb": [[9.171, 1.946, 7.399], [0.224, 1.631, 1.555], [2.98, 7.792, 7.959], [0.867, 8.827, 10.561], [8.463, 8.362, 6.966], [1.597, 7.143, 2.887], [2.518, 2.119, 6.723], [6.57, 8.806, 2.176], [6.397, 1.49, 9.696], [7.039, 6.392, 10.791], [1.695, 4.912, 0.323], [9.376, 4.923, 9.317], [8.684, 5.283, 5.778], [4.971, 3.224, 1.057], [9.832, 10.03, 3.809], [0.461, 10.708, 7.205]], "O": [[0.482, 5.036, 9.69], [7.674, 5.748, 9.045], [7.049, 4.877, 4.802], [6.685, 9.451, 7.033], [10.034, 9.038, 0.223], [9.866, 4.242, 4.884], [5.279, 0.273, 8.849], [8.62, 3.652, 10.463], [4.711, 2.56, 10.183], [1.448, 3.499, 6.002], [10.813, 10.95, 2.574], [9.977, 0.916, 0.231], [8.219, 8.732, 8.848], [8.565, 8.932, 2.734], [1.807, 1.013, 0.876], [10.352, 8.549, 7.264], [0.689, 7.233, 0.983], [9.279, 6.137, 10.873], [5.011, 9.553, 1.038], [2.118, 0.563, 5.721], [5.337, 4.639, 6.911], [9.496, 6.989, 5.404], [2.733, 3.715, 8.253], [4.57, 5.901, 4.522], [4.379, 4.643, 2.106], [1.598, 6.482, 7.012], [6.497, 10.574, 2.93], [8.578, 0.462, 3.954], [6.286, 7.77, 3.658], [7.316, 6.815, 6.653], [2.822, 3.551, 0.336], [1.87, 9.232, 6.969], [9.102, 2.46, 2.391], [6.618, 1.802, 0.62], [10.549, 1.352, 6.289], [0.866, 2.347, 3.242], [4.126, 6.29, 8.135], [8.183, 3.661, 6.857], [6.372, 1.914, 4.396], [5.566, 6.999, 1.349], [0.996, 5.997, 4.448], [0.397, 10.124, 9.272], [10.863, 8.179, 3.228], [9.588, 10.935, 7.872], [10.016, 5.535, 2.521], [8.478, 9.442, 5.387], [1.573, 1.05, 8.068], [7.674, 8.13, 0.658], [3.19, 7.596, 2.143], [3.024, 6.115, 10.715], [9.914, 5.564, 7.5], [6.195, 2.898, 8.333], [3.937, 8.838, 9.198], [0.107, 9.869, 5.279], [1.8, 5.246, 2.254], [1.471, 7.681, 9.275], [2.455, 9.406, 0.382], [5.746, 4.872, 10.642], [4.317, 2.23, 6.43], [2.933, 10.372, 3.234], [0.05, 3.632, 1.101], [8.294, 1.498, 9.111], [5.83, 7.578, 9.925], [7.677, 5.879, 1.724], [4.073, 8.172, 6.386], [4.937, 10.496, 5.254], [10.309, 3.241, 8.289], [7.197, 10.589, 10.307], [6.679, 3.654, 2.202], [7.454, 1.252, 6.574], [2.128, 8.154, 4.495], [4.421, 1.73, 2.005]], "Zr": [[3.456, 10.955, 1.552], [6.856, 10.788, 5.252], [5.301, 6.509, 6.179], [8.875, 4.177, 1.415], [6.152, 9.416, 8.982], [4.034, 7.824, 0.25], [5.858, 5.613, 3.007], [4.687, 4.244, 8.84], [3.125, 9.843, 5.163], [0.484, 7.689, 5.689], [9.564, 7.43, 1.614], [6.286, 2.995, 6.135], [7.271, 1.589, 2.653], [0.398, 4.248, 3.495], [0.975, 4.665, 7.644], [9.229, 10.592, 9.92]]}}, "run_times": ["melt and quench on the learned potential PET-MAD-S 1.6 (with VASP's single points, to correct its pressure), 6 runs (104 atoms): 6,371 to 9,481 s each on 4 vCPUs (AMD EPYC).", "r²SCAN+rVV10 relaxation in VASP, 6 runs (104 atoms): 423 to 1,470 s each on 16 vCPUs (AMD EPYC, Intel Xeon).", "r²SCAN response to a field in VASP, 4 runs (104 atoms): 3,438 to 4,206 s each on 16 vCPUs (AMD EPYC).", "r²SCAN+rVV10 force constants in VASP, 4 runs (104 atoms): 559 to 799 s each on 16 vCPUs (AMD EPYC, Intel Xeon).", "r²SCAN+rVV10 elastic constants in VASP, 6 runs (104 atoms): 889 to 1,486 s each on 16 vCPUs (AMD EPYC, Intel Xeon).", "HSE06 levels in VASP, 4 runs (104 atoms): 270 to 340 s each on 16 vCPUs (AMD EPYC, Intel Xeon).", "r²SCAN optical spectrum in VASP, 4 runs (104 atoms): 710 to 1,347 s each on 16 vCPUs (AMD EPYC)."]}